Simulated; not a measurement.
{"formula": "HfCu2", "space_group": "I4/mmm", "property": "plasma frequency and Fermi velocity", "method": {"name": "r²SCAN", "program": "The DFT code and BoltzTraP2 26.3.1", "known_error": "In our tests on 28 metals, its plasma frequencies missed the measured ones by 13% in the median and were mostly too high, most of all in the magnets Fe and FeSn, at 1.7 and 2.6 times the measured."}, "notes": ["BoltzTraP2 interpolated the bands from 387 irreducible k-points. The sums over the Fermi surface are at 300 K, without spin–orbit coupling. The plasma frequency is Drude's, unscreened. All electrons are taken to have one mean free path λ, which isn't calculated. Correlations that make electrons heavier are left out."], "caution": "The crystal's structure or ground state is in some doubt; see the notes after the results.", "values": {"plasma_frequency_eV": 3.09, "rms_fermi_velocity_1e5_m_per_s": 3.38, "resistivity_times_mean_free_path_1e-16_ohm_m2": 20.8, "lowest_plasma_frequency_eV": 2.48, "highest_plasma_frequency_eV": 3.35, "resistivity_times_mean_free_path_along_best_axis_1e-16_ohm_m2": 16.5, "resistivity_times_mean_free_path_along_worst_axis_1e-16_ohm_m2": 43.5}, "structure": {"cell": {"a": 3.259, "c": 8.379}, "sites": [["Hf", "2a", 0, 0, 0], ["Cu", "4e", 0, 0, 0.3214]], "relaxed_in": "r²SCAN", "starting_structure": "a calculated one from the Alexandria database"}, "ground_state": {"method": "r²SCAN", "program": "dft", "energy_above_hull_meV_per_atom": 60, "magnetic_order": "none"}, "notes_on_the_results": {"notes": ["The plasma frequency is 3.35 eV in the ab plane and 2.48 along c, with a root mean square of 3.09. On their own k-mesh, these sums have 0.47 states per eV and atom at the Fermi level.", "The resistivity times λ is 16.5 × 10⁻¹⁶ Ω m² in the ab plane and 43.5 along c, with a harmonic mean of 20.8.", "The remaining notes are on the crystal's structure and ground state.", "Another structure of this formula, one from Alexandria in space group P6/mmm, lies 18 meV per atom below the crystal."]}, "run_times": {"this_property": ["r²SCAN single point with band energies, 3 runs (3 atoms, 972 k-points): from 10 s (bands at 387 k-points) to 12 s (bands at 153 k-points) on 4 vCPUs (Intel Xeon), summing to 32 s.", "BoltzTraP2, band interpolation and Boltzmann transport, 2 runs (3 atoms): 5 s (2 bands, 153 irreducible k-points) and 7 s (3 bands, 387 irreducible k-points) on 4 vCPUs (Intel Xeon).", "Together these used 2.9 vCPU-minutes."]}}